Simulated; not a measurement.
{"formula": "PbCO3", "space_group": "Pnma", "property": "point defect", "of": {"defect": "interstitial Cu"}, "method": {"name": "HSE06 supercell at one k-point, with the atoms held where r²SCAN left them after a search in PBEsol, and corrected for its size", "program": "VASP 6.6.1, with our DFT code for the band gap and the permittivities, and pydefect 0.10.1 for the correction", "known_error": "Twelve levels of V to Ni in five semiconductors, none an oxide or halide, lay 0.2 eV too near the valence band on average and up to 0.75."}, "notes": ["Charges from +3 to −1 were calculated, in a supercell of 80 atoms whose images lie 10.5 Å apart. There, at one mean-value k-point, away from Γ, VASP relaxed 14 defect structures with PBEsol, and then, with r²SCAN, the best at each charge that the defect held. A relaxation stops, often at its first step in the second functional, once it is predicted to gain under 4 meV more in the first or 8 meV in the second, and that gain is counted. One that runs out of steps may have up to 50 meV left. The size correction (after Kumagai and Oba) uses a static permittivity of 20 to 34 by axis.", "Where Cu has a partly filled d or f shell, its levels are less sure, since its structures and spins come from semilocal functionals, and a hybrid too can misplace such a shell.", "Each charge's spin was chosen at a k-point that splits degenerate levels, and in PBEsol unless another came close there, so a higher one may be the true one. Only its likeliest places were calculated, so a lower one may have been missed. Only the nearest neighbours are listed, so longer bonds may be left out.", "In such a compound of Pb, HSE06's gap may be too wide as well as too narrow, and the levels' depths err with it.", "The remaining notes are on the crystal's structure and ground state.", "The gap in r²SCAN is typically 20 to 30% too narrow, by our tests.", "With spin–orbit coupling a gap in r²SCAN is usually too narrow, so it needn't be nearer the real one than the gap without."], "values": {"host_band_gap_eV": 4.63, "stable_charges": [2, 1, -1], "transition_levels": [{"charges": "+2/+1", "above_valence_band_eV": 1.59, "below_conduction_band_eV": 3.03}, {"charges": "+1/-1", "above_valence_band_eV": 4.12, "below_conduction_band_eV": 0.51}]}, "structure": {"cell": {"a": 6.094, "b": 5.189, "c": 8.529}, "sites": [["Pb", "4c", 0.2459, 0.25, 0.0831], ["C", "4c", 0.0886, 0.25, 0.7397], ["O", "4c", 0.097, 0.25, 0.5888], ["O", "8d", 0.0906, 0.0351, 0.8155]], "relaxed_in": "r²SCAN", "starting_structure": "a calculated one from the Materials Project"}, "ground_state": {"method": "r²SCAN", "program": "our DFT code", "energy_above_hull_meV_per_atom": 0, "magnetic_order": "none"}, "notes_on_the_results": {"notes": ["VASP then ran HSE06 on five of the defect's structures and on the perfect cell, with the atoms held. Those are the states that were stable in r²SCAN or might become so, with any other spin that lay lowest in PBEsol but that neither of the two could hold, and the hybrid hasn't tested any other charge. The valence-band top is the perfect cell's highest level, moved by r²SCAN's step from its k-point to the true top, and the gap of 4.6 eV is HSE06's by our DFT code. These values leave out spin–orbit coupling, which narrows the ground state's gap by 0.27 eV.", "As the Fermi level rises through the gap, the defect's charge goes from +2 to +1, then −1. (+2/+1) lies 1.59 eV above the valence-band top and 3.03 eV below the conduction-band bottom. (+1/−1) lies 4.12 eV above the valence-band top and 0.51 eV below the conduction-band bottom. It takes more than one electron at once (negative U), and there the charge 0 lies 0.30 eV higher.", "Counting from the valence-band top, the study from r²SCAN's energies, in the same gap, has (+3/+2) at 0.24 eV; (+2/+1) at 1.47 eV; (+1/−1) at 3.92 eV.", "At a charge of +1, it has 2 O at 1.85 Å. At a charge of +2, with one unpaired electron and 72% of the atoms' spin on one Cu, it has 5 O at 1.97 to 2.21 Å. At a charge of −1, it has 3 O at 2.02 to 2.34 Å, and one O atom has moved 0.8 Å off its site.", "The remaining notes are on the crystal's structure and ground state.", "The crystal's relaxation began in space group P2_1/c with 20 atoms in the primitive cell, and ended within 0.03 Å of the higher symmetry of space group Pnma."]}, "run_times": {"this_property": ["Our DFT code, r²SCAN single point, 2 runs (20 atoms): 13 s (36 k-points) and 24 s (144 k-points) on 4 vCPUs (AMD EPYC).", "Our DFT code, HSE06 single point with band energies (20 atoms, 24 k-points, bands at 1 k-point): 44 s on 16 vCPUs (AMD EPYC).", "Our DFT code, r²SCAN single point with band energies (20 atoms, 90 k-points, bands at 4 k-points): 19 s on 4 vCPUs (AMD EPYC).", "Our DFT code, r²SCAN DFPT Γ-point phonons, permittivity and Born charges with their ground state (20 atoms, 36 k-points, further k-points of its own for the field's response): 36 s on 16 vCPUs (AMD EPYC).", "pydefect, finite-size charge corrections, 20 runs: 2 to 4 s each on 4 vCPUs (AMD EPYC), summing to 46 s.", "Its runs, timed or not, include those on the perfect crystal, and the semilocal search for the defect's structures."]}}